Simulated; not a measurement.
{"formula": "CsTlNiBr6", "space_group": "P312", "property": "magnetic ground state among collinear orders", "method": {"name": "r²SCAN+U+rVV10 (U = 2.4 eV on Ni)", "program": "dft", "known_error": "On oxides and halides with a U in our tests, it told rightly whether a magnet has a net moment or is an antiferromagnet in 158 of 184, missed measured ordered moments by 0.3 μB on average, and gave an order to 10 of 11 that really have none. Its competing phases and elements may have used any of our builds. Put on one zero, their energies agreed within 0.13 meV per atom in nine of ten, but about one magnetic run in fifty ended in another state."}, "notes": ["The moments are spins alone, and a site's is that within a sphere whose radius is about 0.4 of its atom's shortest bond.", "The values with spin–orbit coupling rest on a further run, with no atom moved and the spins started along c. All the others leave it out.", "In our tests on five chlorides and bromides, the gap in r²SCAN with a U was up to 1.5 eV too narrow.", "With spin–orbit coupling a gap in r²SCAN+U+rVV10 is usually too narrow, so it needn't be nearer the real one than the gap without."], "caution": "Some of these results are doubtful; see the notes after them.", "values": {"magnetic_order": "ferromagnetic", "kind_of_order_is_decided_in_this_method": false, "net_moment_μB_per_formula_unit": 2.0, "magnetisation_T": 0.071, "site_moments_μB": {"Ni": 1.65, "Br": 0.04}, "with_spin_orbit": {"sizes_of_spin_moments_μB": {"Ni": 1.64}, "net_spin_moment_μB_per_formula_unit": 2.0}, "without_it_on_the_same_k_points": {"sizes_of_spin_moments_μB": {"Ni": 1.65}, "net_spin_moment_μB_per_formula_unit": 2.0}, "list_of_orders": [{"order": "spins opposed in 2/3 of the Ni–Ni pairs at 6.82 Å and none at 8.17 Å", "energy_meV_per_magnetic_atom": -0.3}, {"order": "spins opposed in 2/3 of the Ni–Ni pairs at 6.82 Å and all at 8.17 Å", "energy_meV_per_magnetic_atom": -0.3}, {"order": "spins opposed in none of the Ni–Ni pairs at 6.82 Å and all at 8.17 Å", "energy_meV_per_magnetic_atom": -0.1}, {"order": "parallel spins", "energy_meV_per_magnetic_atom": 0}]}, "structure": {"cell": {"a": 6.819, "c": 8.172}, "sites": [["Cs", "1a", 0, 0, 0], ["Tl", "1d", "1/3", "2/3", 0.5], ["Ni", "1f", "2/3", "1/3", 0.5], ["Br", "6l", 0.3727, 0.0218, 0.6861]], "relaxed_in": "r²SCAN+U+rVV10 (U = 2.4 eV on Ni)", "starting_structure": "a calculated one from the Alexandria database"}, "ground_state": {"method": "r²SCAN+U+rVV10", "program": "dft", "energy_above_hull_meV_per_atom": 59}, "notes_on_the_results": {"notes": ["By their coarse meshes of k-points, the list's energies can be several meV off.", "The lowest orders that were compared lie within 1 meV per magnetic atom of each other, so in this method the crystal would order only below about 10 K, if at all, unless other pairs of spins couple more strongly.", "The magnetic order is undecided, since the lowest states are too close to rank with confidence. One of them has opposed spins and no net moment, and the values are for another.", "No state is clearly lower than this one, of those found from five collinear starts. The list's distances and energies, per Ni, are from rougher runs with fewer k-points, on the structure relaxed from parallel spins. With the full k-points, and relaxed only where that promised a gain, the best other state lies 0.2 meV per Ni lower. That is so slight that parallel spins are shown by convention. The gap depends on the order: in r²SCAN+U+rVV10 and on the same k-points, another state, with opposed spins and no net moment, has a gap that is 0.05 eV wider. The list leaves out the state without moments, which lies at +2136."]}}